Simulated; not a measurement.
{"formula": "Sc2NiGe2", "space_group": "P4/mbm", "property": "Bader charges", "method": {"name": "r²SCAN, with Bader's analysis of the density", "program": "our DFT code", "known_error": "In our tests on over 100 crystals, our DFT code's and VASP's mean charges of an element differed by 0.01 e in the median, and by about 0.3 e at most, in perchlorates, where our DFT code's match a calculation with all the electrons."}, "notes": ["A Bader charge is not an oxidation state: in a salt it's usually smaller, and in an alloy it also counts how the atoms share the space.", "Our own script averages the atoms' charges, and gives any maximum of the density on a bond between two like atoms of a non-metal or metalloid to those atoms.", "Electrons between the atoms, as in an electride, count as an atom's unless the density has a maximum there."], "caution": "The crystal's structure or ground state is in some doubt; see the notes after the results.", "values": {"mean_charges_e": {"Sc": 1.47, "Ni": -0.65, "Ge": -1.15}, "mean_basin_volumes_Å3": {"Sc": 11.6, "Ni": 18.0, "Ge": 21.4}}, "structure": {"cell": {"a": 6.326, "c": 4.205}, "sites": [["Sc", "4g", 0.1699, 0.6699, 0], ["Ni", "2b", 0, 0, 0.5], ["Ge", "4h", 0.3572, 0.8572, 0.5]], "relaxed_in": "r²SCAN", "starting_structure": "a calculated one from the Alexandria database"}, "ground_state": {"method": "r²SCAN", "program": "our DFT code", "energy_above_hull_meV_per_atom": 93, "magnetic_order": "none"}, "notes_on_the_results": {"notes": ["The remaining notes are on the crystal's structure and ground state.", "Another structure of this formula, one from OQMD in space group C2/m, lies 80 meV per atom below the crystal."]}, "run_times": {"this_property": ["Our DFT code, r²SCAN single point with Bader charges (10 atoms, 504 k-points): 38 s on 4 vCPUs (Intel Xeon)."]}}